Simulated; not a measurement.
{"formula": "YMg2GaGe2", "space_group": "Pmc2_1", "property": "orbital make-up of the electronic states", "method": {"name": "r²SCAN, with Löwdin's projections of the states", "program": "our DFT code", "known_error": "In our tests on 61 crystals, our DFT code and VASP agreed within 0.05 eV on a centre and 1 point on a share nine times in ten, but another choice of orbitals often changes a share by 10 to 60% of itself, and typically moves a centre by 0.1 eV, or by 0.3 for an early metal's d and 0.7 for a metal's p."}, "notes": ["Our DFT code projects the states on free atoms' orbitals, made orthogonal by Löwdin's method, and our own script averages over energy, so counts and shares are approximate.", "A shell's centre is the mean energy of the middle 80% of its filled states, over all its element's atoms, and its marks are the means around their 10% and 90% points. Its count includes its share of the bonds, so a formally empty shell has one too.", "Energies are from the Fermi level, and states are counted down to −17 eV. A shell may have gaps between its marks, so its centre is a mean and needn't be a level. Weight in a distant band can pull a mark far out, and the centre too.", "Densities of states are of both spins, and are converged to about 5%, except beside narrow peaks and in dips. Those at the Fermi level are averaged over about 0.1 eV, so beside a steep edge they take in its tail.", "The rest of the states lies in shells that aren't named, such as most elements' outer s, or in no orbital, as between the atoms. Most metals' empty p shells aren't projected on, so their neighbours' counts and shares take in part of that weight.", "The d shell of Y is wide enough to take in part of the neighbours' states, so its weight in the filled states and at the Fermi level can be too high."], "values": {"filled_shells": {"Y 4d": {"electrons_per_atom": 2.2, "centre_eV": -2.69, "lower_mark_eV": -7.9, "upper_mark_eV": -0.3}, "Ga 4s": {"electrons_per_atom": 1.2, "centre_eV": -6.55, "lower_mark_eV": -10.4, "upper_mark_eV": -1.4}, "Ga 4p": {"electrons_per_atom": 2.2, "centre_eV": -4.02, "lower_mark_eV": -9.5, "upper_mark_eV": -0.9}, "Ge 4s": {"electrons_per_atom": 1.5, "centre_eV": -8.83, "lower_mark_eV": -10.5, "upper_mark_eV": -4.0}, "Ge 4p": {"electrons_per_atom": 3.5, "centre_eV": -3.02, "lower_mark_eV": -5.8, "upper_mark_eV": -1.1}}, "states_at_the_fermi_level_per_eV_per_atom": 0.39, "mean_states_per_eV_per_atom_in_ranges_from_the_fermi_level": {"−1.5 to 0 eV": 0.32, "−0.3 to 0 eV": 0.37, "0 to 0.3 eV": 0.46, "0 to 1.5 eV": 0.44}, "shares_at_the_fermi_level_percent": {"Y 4d": 36, "Ge 4p": 23, "Ga 4p": 14, "Ga 4s": 4, "Ge 4s": 3, "the rest": 19}, "states_at_the_fermi_level_per_eV_per_atom_of_its_element": {"Y 4d": 0.83, "Ga 4s": 0.1, "Ga 4p": 0.33, "Ge 4s": 0.035, "Ge 4p": 0.27}}, "structure": {"cell": {"a": 4.109, "b": 8.667, "c": 6.85}, "sites": [["Y", "2a", 0, 0.082, 0], ["Mg", "2a", 0, 0.3168, 0.4119], ["Mg", "2b", 0.5, 0.4296, 0.0896], ["Ga", "2b", 0.5, 0.1887, 0.6894], ["Ge", "2a", 0, 0.3798, 0.799], ["Ge", "2b", 0.5, 0.1285, 0.3052]], "relaxed_in": "r²SCAN", "starting_structure": "a calculated one from the Alexandria database"}, "ground_state": {"method": "r²SCAN", "program": "our DFT code", "energy_above_hull_meV_per_atom": 130, "magnetic_order": "none"}, "notes_on_the_results": {"notes": ["Within 1.5 eV of the Fermi level the density of states, per eV and atom and averaged over about 0.1 eV, is highest (0.51) at +1.10 eV. Within 1.5 eV of the Fermi level it is lowest (0.22) at −0.80 eV."]}, "run_times": {"this_property": ["Our DFT code, r²SCAN single point with density of states (12 atoms, 180 k-points, 1,280-point k-mesh for the density of states): 81 s on 16 vCPUs (Intel Xeon)."]}}